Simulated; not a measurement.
{"formula": "ScBO3", "space_group": "R-3c", "property": "doping limits", "method": {"name": "r²SCAN supercells of the charged native defects, at one k-point, corrected for their size, and set against HSE06's band edges", "program": "VASP 6.6.1, with our DFT code for the band edges and the permittivity, and pydefect 0.10.1 for the correction", "known_error": "Where two crystals' limits differed by 0.75 eV or more, the one with the lower value had reached the higher measured carrier density in 26 of 26 p-type pairs, mostly against three oxides, and 36 of 47 n-type ones, and in wide gaps the limits can be too hopeful by 0.7 eV or more."}, "notes": ["The limits are from vacancies of Sc, B and O; the vacancy of a whole BO₃ ion; interstitial Sc, B and O; the antisites O on Sc, O on B, Sc on O and B on O. Net charges are in brackets, with any spin. With its electrons paired, each is taken at its usual charges, or, if it has none, at growing charges of both signs, up to one that is too great for it, and beyond 4 only as far as its ions' full charges lead. Unpaired electrons are tried where one of those states has a level for them. A listed state needn't be the defect's stable one anywhere in the gap, and at a high charge may include carriers that the host traps beside it. No molecular ion was calculated as an interstitial. The supercell has 80 atoms, and its images lie 9.5 Å apart. There, at one mean-value k-point, away from Γ, VASP relaxed 75 defect structures with PBEsol, and then, with r²SCAN, each defect's best at each charge that it held. A relaxation stops, often at its first step in the second functional, once it is predicted to gain under 4 meV more in the first or 8 meV in the second, and that gain is counted. One that runs out of steps may have up to 50 meV left. The size correction (after Kumagai and Oba) uses a static permittivity of 12.6 to 13.4 by axis.", "A limit is the Fermi level at which the first of these native defects costs nothing, and says nothing of whether a dopant dissolves or is shallow.", "Aligned by the mean electrostatic potential, HSE06's valence-band top lies 0.82 eV below r²SCAN's, and its conduction-band bottom 0.64 eV above r²SCAN's, whose gap is 4.84 eV with the supercell's settings. HSE06 can make a gap this wide too narrow, and both limits too hopeful. In our tests the limits were up to 0.7 eV too hopeful in main-group oxides and nitrides, and the gaps fell shortest in salts, while those of titanates and a tantalate were about right. The chemical potentials are bounded by the crystal's competing phases, calculated in our DFT code with r²SCAN at 0 K, and by O₂ at 1000 K and 1 bar, with free energies from CODATA and the NIST-JANAF tables. Any lower form of its own formula is ignored.", "The remaining notes are on the crystal's structure and ground state.", "The gap in r²SCAN is typically 20 to 30% too narrow, by our tests."], "structure": {"cell": {"a": 4.763, "c": 15.302}, "sites": [["Sc", "6b", 0, 0, 0], ["B", "6a", 0, 0, 0.25], ["O", "18e", 0.2893, 0, 0.25]], "relaxed_in": "r²SCAN", "starting_structure": "a measured one from the Crystallography Open Database"}, "values": {"host_band_gap_eV": 6.3, "p_type_limit_above_valence_band_eV": null, "n_type_limit_below_conduction_band_eV": null, "growth_for_these_limits": "the best for each doping"}, "ground_state": {"method": "r²SCAN", "program": "our DFT code", "energy_above_hull_meV_per_atom": 0, "magnetic_order": "none"}, "notes_on_the_results": {"notes": ["p-type limit: not settled, since the atoms didn't settle around Sc on O (5+), which might pin first. The structures that did settle put it at 0.91 eV or more, counted from the valence-band top into the gap. With the Fermi level at that value, the BO₃ vacancy (3+) costs nothing. This is with chemical potentials, counted from the elements at 0 K, of −8.22 eV for Sc, −4.85 eV for B and −1.10 eV for O, in equilibrium with O₂ gas at 1000 K and 1 bar and solid Sc₃B₅O₁₂ from the Materials Project.", "In that growth, with the Fermi level at the valence-band top, the formation energies, in the order in which the donors would pin it, are −2.72 eV for the BO₃ vacancy (3+), −2.45 eV for interstitial B (3+), −1.43 eV for the O vacancy (2+), −2.17 eV for B on O (5+), −0.37 eV for interstitial Sc (3+), 0.18 eV for B on O (4+, spin 1/2), 2.44 eV for Sc on O (4+, spin 1/2), 1.56 eV for the BO₃ vacancy (2+, spin 1/2), 2.54 eV for B on O (3+), 4.69 eV for Sc on O (3+), 3.38 eV for interstitial Sc (2+, spin 1/2), 3.38 eV for interstitial B (2+, spin 1/2), 2.17 eV for the O vacancy (+, spin 1/2), 6.79 eV for O on Sc (3+, spin 1), 4.74 eV for B on O (2+, spin 1/2), 6.50 eV for O on Sc (2+, spin 3/2), 8.32 eV for Sc on O (2+, spin 1/2), 4.37 eV for O on B (+), 7.53 eV for O on Sc (+, spin 1), 8.64 eV for B on O (+) and 12.89 eV for Sc on O (+). Where a defect costs more at a greater charge, by these energies it never takes that charge with the Fermi level in the gap. Around the BO₃ vacancy (3+), its 6 nearest Sc (at first 3.03 Å away) move about 0.2 Å outwards, counted from where the ion's middle was.", "n-type limit: not settled, since the atoms didn't settle around one form of O on B (5−), which might pin first. The structures that did settle put it at 0.51 eV or more, counted from the conduction-band bottom into the gap. With the Fermi level at that value, the B vacancy (3−) costs nothing. This is with chemical potentials, counted from the elements at 0 K, of −3.07 eV for Sc, −0.15 eV for B and −4.38 eV for O, in equilibrium with solid Sc₂O₃ from the Materials Project and solid B₆O from the Materials Project.", "In that growth, with the Fermi level at the conduction-band bottom, the formation energies, in the order in which the acceptors would pin it, are −1.52 eV for the B vacancy (3−), −1.50 eV for the Sc vacancy (3−), −0.60 eV for interstitial O (2−), −0.81 eV for O on B (5−), 0.98 eV for O on B (4−, spin 1/2), 0.98 eV for B on O (3−), 2.18 eV for B on O (2−, spin 1/2), 2.28 eV for the B vacancy (2−, spin 1/2), 3.75 eV for O on B (3−), 5.32 eV for O on Sc (3−), 3.80 eV for the Sc vacancy (2−, spin 1/2), 3.34 eV for interstitial O (−, spin 1/2), 7.03 eV for O on B (2−, spin 1/2), 3.65 eV for B on O (−), 8.34 eV for O on Sc (2−, spin 1/2), 8.90 eV for Sc on O (−, spin 1), 10.75 eV for O on B (−) and 12.57 eV for O on Sc (−). For O on Sc (5−) there is only a rough estimate from PBEsol, by which it would pin the Fermi level later. Around the B vacancy (3−), its 3 nearest O (at first 1.38 Å away) move about 0.25 Å outwards.", "O on B (3+) and O on B (2+) are left out, since each doesn't hold that charge here, and takes electrons from the valence band or from distant atoms. Sc on O (3−) and Sc on O (2−) are left out, since each doesn't hold that charge here, and gives electrons to the conduction band or to distant atoms. Whether a defect holds a charge was tested only in PBEsol or r²SCAN, so a state that is left out might be held with the Fermi level between r²SCAN's band edge and HSE06's. One of the runs for O on Sc (3−) gave no usable energy, so a cheaper form may have been missed. A hole or an electron in a wide orbital that is made of a band's own states is taken to move with that band's edge from r²SCAN to HSE06. The formation energies above include that change, which is 0.64 eV for interstitial B (2+, spin 1/2), 0.82 eV for O on Sc (3+, spin 1) and 0.82 eV for the Sc vacancy (2−, spin 1/2)."]}, "run_times": {"this_property": ["Our DFT code, r²SCAN single point (10 atoms, 108 k-points): 5 s on 4 vCPUs (AMD EPYC).", "Our DFT code, HSE06 single point with band energies (10 atoms, 4×4×4 k-mesh, bands at 1 k-point): 11 s on 16 vCPUs (AMD EPYC).", "Our DFT code, r²SCAN single point with band energies (10 atoms, 196 k-points, bands at 4 k-points): 7 s on 4 vCPUs (AMD EPYC).", "Our DFT code, r²SCAN DFPT Γ-point phonons, permittivity and Born charges with their ground state (10 atoms, 108 k-points, further k-points of its own for the field's response): 11 s on 16 vCPUs (AMD EPYC).", "pydefect, finite-size charge corrections, 117 runs: 2 to 5 s each on 4 vCPUs, summing to 5.5 min.", "Our DFT code, r²SCAN DFPT permittivity and Born charges with their ground state (10 atoms, 108 k-points, further k-points of its own for the field's response): 12 s on 4 vCPUs (AMD EPYC).", "Our DFT code, RPA@r²SCAN dielectric matrix at one q-point with its ground state (10 atoms, 4 k-points, 899 empty bands, 150 eV screening cutoff): 7 s on 16 vCPUs (AMD EPYC).", "Our DFT code, DD-RSH-CAM single point (10 atoms, 4×4×4 k-mesh): 8 s on 16 vCPUs (AMD EPYC).", "Our DFT code, DD-RSH-CAM's screened stand-in single point with band energies (10 atoms, 4×4×4 k-mesh, bands at 1 k-point): 17 s on 16 vCPUs (AMD EPYC).", "Its runs, timed or not, include those on the perfect crystal, and any on an element, but not those behind its hull of competing phases."]}}